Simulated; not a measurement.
{"material": "In₀.₁₂₅Al₀.₈₇₅N/In₀.₁₂₅Ga₀.₈₇₅N on GaN(0001)", "family": "junctions of wurtzite nitrides and oxides", "design": {"substrate": "GaN", "face": "0001", "first": "In0.125Al0.875N", "second": "In0.125Ga0.875N"}, "junction": "In₀.₁₂₅Al₀.₈₇₅N/In₀.₁₂₅Ga₀.₈₇₅N on GaN(0001)", "substrate": "GaN", "face": "0001", "method": "VASP. Each layer is strained to the substrate's lattice and relaxed in r²SCAN+rVV10. Its band edges are HSE06's, plus the shift that spin–orbit coupling gives the valence edge in r²SCAN. A superlattice of the two, relaxed in r²SCAN, lines them up. An alloy's conduction edge is the centre of its lowest unfolded valley.", "check_against_measurements": {"summary": "Against ten measured wurtzite junctions, all with GaN or ZnO as one side, changes in the barrier for holes were worse than predicting none. That comes from ScAlN on GaN, which missed a second-hand value (Jin et al., 2020, as quoted by Lonergan et al., 2026) by 0.79 eV. Our DFT code gives the same barrier within 0.01, and the cause is unchecked. Scandium was left out of these rules after that was seen. The other nine missed by 0.07 on average, where their measured barriers average only 0.11 and none is over 0.25, so they miss the bar too. Of four barriers for electrons, two came out at about half the measured value, and one at over twice it. Larger barriers are unchecked, and the gaps weren't scored.", "properties": {"barrier for electrons": {"bar": "missed, with only four measured junctions against the six needed, which were 0.18 eV off on barriers that average 0.33", "least_change_taken_as_resolved": "0.35 eV"}, "barrier for holes": {"bar": "missed, with an error in a change of 0.25 eV, or 0.09 without one junction with scandium, where predicting no change has 0.17 and the bar is half of that", "least_change_taken_as_resolved": "0.35 eV"}}, "failed": {"barrier for holes, counting one junction with scandium, which was then left out of the family": "an error in a change of 0.25 eV, against a bar of 0.09 and 0.17 for predicting no change"}}, "limits": "The atoms are at rest and the interfaces abrupt. Each layer is taken as coherent and uniform, whether or not it could be grown so. This method's gaps are mostly too small, by up to about 0.3 eV in cubic III–V compounds, 0.5 in cubic II–VI ones and 0.9 in ZnO, so it can close a narrow gap that is really open. On this polar face the layers' polarisation gives them fields. The barriers are the steps at the interfaces, without those. An alloy's small cell can split its top valence bands without any strain, which lifts its valence edge. The small cell also mixes the valleys, so the conduction edge can lie 0.3 eV above the cell's lowest level, and is then uncertain by about 0.1. The line-up is the mean over two cuts of the alloy's cell, of which the first is shown.", "definition": "A barrier is the step in energy that a carrier meets in passing from the first layer into the second, as the mean of the superlattice's two interfaces. For electrons it is the second layer's conduction edge less the first's, and for holes the first layer's valence edge less the second's.", "barriers_eV": {"HSE06": {"electrons": -0.995, "holes": -0.613}, "HSE06 with spin–orbit coupling": {"electrons": -0.995, "holes": -0.597}}, "alignment_as_calculated": "of type I, with both carriers in the second layer", "fields_along_0001_in_the_superlattices_layers_MV_per_cm": [5.5, -4.4], "first_layer": {"material": "In0.125Al0.875N", "cell": "one special quasirandom structure of 32 atoms", "unstrained_a_by_Vegards_law_A": 3.157, "mean_strain_in_plane_percent": 0.79, "strain_along_growth_axis_percent": -0.35, "mean_tensile_stress_in_plane_GPa": 3.5, "mean_bond_lengths_A": {"Al–N": 1.909, "In–N": 2.1}, "band_gap_eV": {"HSE06": 4.338, "HSE06 with spin–orbit coupling": 4.338}, "HSE06_valleys_above_conduction_edge_eV": {"Γ": [0.0], "U": [1.48, 1.49, 1.48], "K": [1.84], "M": [2.26, 2.24, 2.26]}, "r2SCAN_splitting_of_top_two_valence_bands_by_strain_and_the_cells_low_symmetry_eV": 0.122, "structure_before_relaxing": {"cell_A": [[6.364, 0.0, 0.0], [-3.182, 5.511, 0.0], [0.0, 0.0, 10.078]], "symbols": ["In", "N", "Al", "N", "Al", "N", "Al", "N", "Al", "N", "In", "N", "Al", "N", "Al", "N", "Al", "N", "Al", "N", "Al", "N", "Al", "N", "Al", "N", "Al", "N", "Al", "N", "Al", "N"], "positions_A": [[0.0, 1.837, 1.26], [0.0, 1.837, 3.149], [1.591, 0.919, 3.779], [1.591, 0.919, 0.63], [0.0, 1.837, 6.299], [0.0, 1.837, 8.189], [1.591, 0.919, 8.818], [1.591, 0.919, 5.669], [-1.591, 4.593, 1.26], [-1.591, 4.593, 3.149], [0.0, 3.674, 3.779], [0.0, 3.674, 0.63], [-1.591, 4.593, 6.299], [-1.591, 4.593, 8.189], [0.0, 3.674, 8.818], [0.0, 3.674, 5.669], [3.182, 1.837, 1.26], [3.182, 1.837, 3.149], [4.773, 0.919, 3.779], [4.773, 0.919, 0.63], [3.182, 1.837, 6.299], [3.182, 1.837, 8.189], [4.773, 0.919, 8.818], [4.773, 0.919, 5.669], [1.591, 4.593, 1.26], [1.591, 4.593, 3.149], [3.182, 3.674, 3.779], [3.182, 3.674, 0.63], [1.591, 4.593, 6.299], [1.591, 4.593, 8.189], [3.182, 3.674, 8.818], [3.182, 3.674, 5.669]]}, "structure_after_relaxing": {"cell_A": [[6.364, 0.0, 0.0], [-3.182, 5.511, 0.0], [0.0, 0.0, 10.091]], "symbols": ["In", "N", "Al", "N", "Al", "N", "Al", "N", "Al", "N", "In", "N", "Al", "N", "Al", "N", "Al", "N", "Al", "N", "Al", "N", "Al", "N", "Al", "N", "Al", "N", "Al", "N", "Al", "N"], "positions_A": [[-0.0, 1.823, 1.212], [-0.0, 1.698, 3.331], [1.598, 0.904, 3.81], [1.73, 0.857, 0.556], [-0.0, 1.807, 6.335], [-0.0, 1.82, 8.252], [1.617, 0.911, 8.773], [1.601, 0.899, 5.729], [-1.598, 4.612, 1.183], [-1.717, 4.679, 3.086], [0.0, 3.72, 3.814], [0.0, 3.822, 0.577], [-1.614, 4.589, 6.344], [-1.616, 4.591, 8.229], [0.0, 3.694, 8.759], [-0.0, 3.671, 5.941], [3.182, 1.826, 1.23], [3.182, 1.835, 3.18], [4.766, 0.904, 3.81], [4.634, 0.857, 0.556], [3.182, 1.84, 6.282], [3.182, 1.85, 8.177], [4.747, 0.911, 8.773], [4.763, 0.899, 5.729], [1.598, 4.612, 1.183], [1.717, 4.679, 3.086], [3.182, 3.693, 3.738], [3.182, 3.661, 0.63], [1.614, 4.589, 6.344], [1.616, 4.591, 8.229], [3.182, 3.663, 8.812], [3.182, 3.676, 5.674]]}}, "second_layer": {"material": "In0.125Ga0.875N", "cell": "one special quasirandom structure of 32 atoms", "unstrained_a_by_Vegards_law_A": 3.227, "mean_strain_in_plane_percent": -1.39, "strain_along_growth_axis_percent": 0.8, "mean_tensile_stress_in_plane_GPa": -6.1, "mean_bond_lengths_A": {"Ga–N": 1.944, "In–N": 2.089}, "band_gap_eV": {"HSE06": 2.729, "HSE06 with spin–orbit coupling": 2.746}, "HSE06_valleys_above_conduction_edge_eV": {"Γ": [0.0], "U": [2.35, 2.32, 2.35], "K": [3.23], "M": [3.54, 3.53, 3.54]}, "r2SCAN_splitting_of_top_two_valence_bands_by_strain_and_the_cells_low_symmetry_eV": 0.017, "structure_before_relaxing": {"cell_A": [[6.364, 0.0, 0.0], [-3.182, 5.511, 0.0], [0.0, 0.0, 10.585]], "symbols": ["In", "N", "Ga", "N", "Ga", "N", "Ga", "N", "Ga", "N", "In", "N", "Ga", "N", "Ga", "N", "Ga", "N", "Ga", "N", "Ga", "N", "Ga", "N", "Ga", "N", "Ga", "N", "Ga", "N", "Ga", "N"], "positions_A": [[0.0, 1.837, 1.323], [0.0, 1.837, 3.308], [1.591, 0.919, 3.969], [1.591, 0.919, 0.662], [0.0, 1.837, 6.616], [0.0, 1.837, 8.6], [1.591, 0.919, 9.262], [1.591, 0.919, 5.954], [-1.591, 4.593, 1.323], [-1.591, 4.593, 3.308], [0.0, 3.674, 3.969], [0.0, 3.674, 0.662], [-1.591, 4.593, 6.616], [-1.591, 4.593, 8.6], [0.0, 3.674, 9.262], [0.0, 3.674, 5.954], [3.182, 1.837, 1.323], [3.182, 1.837, 3.308], [4.773, 0.919, 3.969], [4.773, 0.919, 0.662], [3.182, 1.837, 6.616], [3.182, 1.837, 8.6], [4.773, 0.919, 9.262], [4.773, 0.919, 5.954], [1.591, 4.593, 1.323], [1.591, 4.593, 3.308], [3.182, 3.674, 3.969], [3.182, 3.674, 0.662], [1.591, 4.593, 6.616], [1.591, 4.593, 8.6], [3.182, 3.674, 9.262], [3.182, 3.674, 5.954]]}, "structure_after_relaxing": {"cell_A": [[6.364, 0.0, 0.0], [-3.182, 5.511, 0.0], [0.0, 0.0, 10.58]], "symbols": ["In", "N", "Ga", "N", "Ga", "N", "Ga", "N", "Ga", "N", "In", "N", "Ga", "N", "Ga", "N", "Ga", "N", "Ga", "N", "Ga", "N", "Ga", "N", "Ga", "N", "Ga", "N", "Ga", "N", "Ga", "N"], "positions_A": [[-0.0, 1.828, 1.326], [-0.0, 1.738, 3.425], [1.599, 0.904, 4.005], [1.693, 0.876, 0.579], [0.0, 1.809, 6.657], [0.0, 1.827, 8.619], [1.611, 0.916, 9.232], [1.597, 0.903, 5.971], [-1.595, 4.608, 1.275], [-1.681, 4.654, 3.225], [0.0, 3.714, 4.041], [0.0, 3.783, 0.592], [-1.615, 4.591, 6.662], [-1.61, 4.591, 8.602], [-0.0, 3.689, 9.224], [-0.0, 3.672, 6.148], [3.182, 1.829, 1.317], [3.182, 1.833, 3.306], [4.765, 0.904, 4.005], [4.671, 0.876, 0.579], [3.182, 1.84, 6.606], [3.182, 1.848, 8.557], [4.753, 0.916, 9.232], [4.767, 0.903, 5.971], [1.595, 4.608, 1.275], [1.681, 4.654, 3.225], [3.182, 3.686, 3.942], [3.182, 3.664, 0.644], [1.615, 4.591, 6.662], [1.61, 4.591, 8.602], [3.182, 3.664, 9.265], [3.182, 3.675, 5.924]]}}, "superlattice_before_relaxing": {"cell_A": [[6.364, 0.0, 0.0], [-3.182, 5.511, 0.0], [0.0, 0.0, 31.006]], "symbols": ["In", "N", "Al", "N", "Al", "N", "Al", "N", "Al", "N", "In", "N", "Al", "N", "Al", "N", "Al", "N", "Al", "N", "Al", "N", "Al", "N", "Al", "N", "Al", "N", "Al", "N", "Al", "N", "In", "N", "Al", "N", "Al", "N", "In", "N", "Al", "N", "Al", "N", "Al", "N", "Al", "N", "In", "N", "Ga", "N", "Ga", "N", "Ga", "N", "Ga", "N", "In", "N", "Ga", "N", "Ga", "N", "Ga", "N", "Ga", "N", "Ga", "N", "Ga", "N", "Ga", "N", "Ga", "N", "Ga", "N", "Ga", "N", "In", "N", "Ga", "N", "Ga", "N", "In", "N", "Ga", "N", "Ga", "N", "Ga", "N", "Ga", "N"], "positions_A": [[-0.0, 1.823, 1.212], [-0.0, 1.698, 3.331], [1.598, 0.904, 3.81], [1.73, 0.857, 0.556], [-0.0, 1.807, 6.335], [-0.0, 1.82, 8.252], [1.617, 0.911, 8.773], [1.601, 0.899, 5.729], [-1.598, 4.612, 1.183], [-1.717, 4.679, 3.086], [-0.0, 3.72, 3.814], [-0.0, 3.822, 0.577], [-1.614, 4.589, 6.344], [-1.616, 4.591, 8.229], [-0.0, 3.694, 8.759], [-0.0, 3.671, 5.941], [3.182, 1.826, 1.23], [3.182, 1.835, 3.18], [4.766, 0.904, 3.81], [4.634, 0.857, 0.556], [3.182, 1.84, 6.282], [3.182, 1.85, 8.177], [4.747, 0.911, 8.773], [4.763, 0.899, 5.729], [1.598, 4.612, 1.183], [1.717, 4.679, 3.086], [3.182, 3.693, 3.738], [3.182, 3.661, 0.63], [1.614, 4.589, 6.344], [1.616, 4.591, 8.229], [3.182, 3.663, 8.812], [3.182, 3.676, 5.674], [-0.0, 1.823, 11.303], [-0.0, 1.698, 13.422], [1.598, 0.904, 13.901], [1.73, 0.857, 10.647], [-1.598, 4.612, 11.274], [-1.717, 4.679, 13.177], [-0.0, 3.72, 13.905], [-0.0, 3.822, 10.668], [3.182, 1.826, 11.321], [3.182, 1.835, 13.271], [4.766, 0.904, 13.901], [4.634, 0.857, 10.647], [1.598, 4.612, 11.274], [1.717, 4.679, 13.177], [3.182, 3.693, 13.83], [3.182, 3.661, 10.722], [0.0, 1.828, 16.463], [0.0, 1.738, 18.561], [1.599, 0.904, 19.141], [1.693, 0.876, 15.715], [0.0, 1.809, 21.794], [0.0, 1.827, 23.756], [1.611, 0.916, 24.368], [1.597, 0.903, 21.107], [-1.595, 4.608, 16.412], [-1.681, 4.654, 18.362], [0.0, 3.714, 19.178], [0.0, 3.783, 15.728], [-1.615, 4.591, 21.799], [-1.61, 4.591, 23.739], [-0.0, 3.689, 24.361], [0.0, 3.672, 21.285], [3.182, 1.829, 16.454], [3.182, 1.833, 18.442], [4.765, 0.904, 19.141], [4.671, 0.876, 15.715], [3.182, 1.84, 21.743], [3.182, 1.848, 23.694], [4.753, 0.916, 24.368], [4.767, 0.903, 21.107], [1.595, 4.608, 16.412], [1.681, 4.654, 18.362], [3.182, 3.686, 19.079], [3.182, 3.664, 15.78], [1.615, 4.591, 21.799], [1.61, 4.591, 23.739], [3.182, 3.664, 24.401], [3.182, 3.675, 21.06], [0.0, 1.828, 27.042], [0.0, 1.738, 29.141], [1.599, 0.904, 29.721], [1.693, 0.876, 26.295], [-1.595, 4.608, 26.991], [-1.681, 4.654, 28.941], [0.0, 3.714, 29.757], [0.0, 3.783, 26.308], [3.182, 1.829, 27.033], [3.182, 1.833, 29.022], [4.765, 0.904, 29.721], [4.671, 0.876, 26.295], [1.595, 4.608, 26.991], [1.681, 4.654, 28.941], [3.182, 3.686, 29.658], [3.182, 3.664, 26.36]]}, "superlattice_after_relaxing": {"cell_A": [[6.364, 0.0, 0.0], [-3.182, 5.511, 0.0], [0.0, 0.0, 31.006]], "symbols": ["In", "N", "Al", "N", "Al", "N", "Al", "N", "Al", "N", "In", "N", "Al", "N", "Al", "N", "Al", "N", "Al", "N", "Al", "N", "Al", "N", "Al", "N", "Al", "N", "Al", "N", "Al", "N", "In", "N", "Al", "N", "Al", "N", "In", "N", "Al", "N", "Al", "N", "Al", "N", "Al", "N", "In", "N", "Ga", "N", "Ga", "N", "Ga", "N", "Ga", "N", "In", "N", "Ga", "N", "Ga", "N", "Ga", "N", "Ga", "N", "Ga", "N", "Ga", "N", "Ga", "N", "Ga", "N", "Ga", "N", "Ga", "N", "In", "N", "Ga", "N", "Ga", "N", "In", "N", "Ga", "N", "Ga", "N", "Ga", "N", "Ga", "N"], "positions_A": [[-0.0, 1.774, 1.242], [-0.0, 1.702, 3.352], [1.594, 0.916, 3.844], [1.742, 0.831, 0.573], [-0.0, 1.817, 6.347], [0.0, 1.826, 8.244], [1.614, 0.915, 8.773], [1.603, 0.907, 5.741], [-1.618, 4.612, 1.264], [-1.737, 4.692, 3.136], [-0.0, 3.727, 3.812], [-0.0, 3.819, 0.816], [-1.61, 4.594, 6.354], [-1.614, 4.596, 8.222], [0.0, 3.698, 8.76], [-0.0, 3.677, 5.933], [3.182, 1.823, 1.245], [3.182, 1.842, 3.188], [4.769, 0.916, 3.844], [4.621, 0.831, 0.573], [3.182, 1.843, 6.306], [3.182, 1.852, 8.181], [4.75, 0.915, 8.773], [4.761, 0.907, 5.741], [1.617, 4.612, 1.264], [1.737, 4.692, 3.136], [3.182, 3.695, 3.791], [3.182, 3.666, 0.627], [1.61, 4.594, 6.354], [1.614, 4.596, 8.222], [3.182, 3.67, 8.804], [3.182, 3.676, 5.697], [0.0, 1.83, 11.306], [0.0, 1.703, 13.417], [1.62, 0.897, 13.839], [1.725, 0.86, 10.632], [-1.598, 4.611, 11.253], [-1.718, 4.67, 13.136], [0.0, 3.737, 13.901], [0.0, 3.823, 10.648], [3.182, 1.833, 11.289], [3.182, 1.845, 13.206], [4.744, 0.897, 13.839], [4.639, 0.86, 10.632], [1.598, 4.611, 11.253], [1.718, 4.669, 13.136], [3.182, 3.688, 13.796], [3.182, 3.666, 10.691], [0.0, 1.751, 16.474], [0.0, 1.73, 18.581], [1.6, 0.915, 19.158], [1.713, 0.839, 15.71], [0.0, 1.818, 21.779], [0.0, 1.83, 23.744], [1.608, 0.917, 24.342], [1.599, 0.91, 21.121], [-1.627, 4.603, 16.483], [-1.705, 4.665, 18.419], [0.0, 3.713, 19.141], [0.0, 3.765, 16.006], [-1.608, 4.593, 21.784], [-1.606, 4.593, 23.726], [0.0, 3.689, 24.335], [0.0, 3.675, 21.266], [3.182, 1.824, 16.444], [3.182, 1.839, 18.45], [4.764, 0.915, 19.158], [4.651, 0.839, 15.71], [3.182, 1.84, 21.747], [3.182, 1.847, 23.694], [4.757, 0.917, 24.342], [4.766, 0.91, 21.121], [1.628, 4.603, 16.483], [1.706, 4.665, 18.419], [3.182, 3.68, 19.119], [3.182, 3.661, 15.735], [1.609, 4.593, 21.784], [1.606, 4.593, 23.727], [3.182, 3.669, 24.366], [3.182, 3.672, 21.088], [-0.0, 1.83, 27.02], [-0.0, 1.744, 29.143], [1.628, 0.9, 29.64], [1.687, 0.877, 26.273], [-1.6, 4.605, 26.944], [-1.691, 4.65, 28.891], [-0.0, 3.741, 29.698], [-0.0, 3.78, 26.287], [3.182, 1.837, 26.971], [3.182, 1.85, 28.946], [4.736, 0.9, 29.64], [4.677, 0.877, 26.273], [1.599, 4.605, 26.944], [1.691, 4.649, 28.891], [3.182, 3.684, 29.621], [3.182, 3.668, 26.32]]}, "run_times": ["r²SCAN+rVV10 relaxation of a strained layer in VASP, 2 runs (32 atoms): 1,568 to 1,691 s each on 16 vCPUs (AMD EPYC, Intel Xeon).", "r²SCAN and HSE06 levels of a strained layer in VASP, 2 runs (32 atoms): 1,230 to 4,458 s each on 16 vCPUs (AMD EPYC).", "r²SCAN levels of a strained layer, without and with spin–orbit coupling, in VASP, 2 runs (32 atoms): 554 to 1,042 s each on 16 vCPUs (AMD EPYC).", "r²SCAN relaxation of the superlattice in VASP, 2 runs (96 atoms): 2,357 to 3,595 s each on 60 vCPUs (AMD EPYC)."]}